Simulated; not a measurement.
{"title": "The residual resistivity of WC (WC type) with N on sites of C, 2.9 for each 100 of all its sites, which is 6% of its C sites", "composition, at.%": {"W": 50.0, "C": 47.1, "N": 2.9}, "the perfect crystal": "WC (WC type), P-6m2 (187)", "series": ["The residual resistivity of WC (WC type) with N on sites of C", "The residual resistivity of WC (WC type) with defects, about 3 for each 100 of all the crystal's sites", "The residual resistivity of carbides with N on sites of C, about 3 for each 100 of all the crystal's sites"], "method": "The Kubo–Greenwood formula, summed by our own script on the levels and velocities of plane-wave PAW DFT in VASP 6.6.1, in r²SCAN, PBEsol and LDA, all on structures that PBEsol relaxed at 520 eV on 2×2×2 k-points. Each method has one self-consistent run on each cell, on 8 other inequivalent k-points, at 400 eV, with a Gaussian smearing of 0.1 eV and the PBE PAW datasets C, N and W. The runs have no spin, and no moments were tried. A periodic cell conducts perfectly by itself, so each one's conductivity, as a mean over directions, was summed with an added scattering rate η of 0.1 to 0.5 eV (a Lorentzian's half width), and fitted to 1/(ρ + aη) + cη. The result is the cells' mean ρ, and the extrapolation is our own. The atoms are at rest, so it leaves out phonons, as well as grain boundaries, surfaces, spin–orbit coupling and localisation beyond the cell.", "structures found by": "Three supercells of different shapes each had 102 W and 102 C sites. In each, 6 random C atoms were replaced by N. Each cell was shaken and relaxed on the learned potential PET-MAD, and PBEsol then relaxed its atoms and its cell. The disorder is frozen in, and wasn't annealed. We didn't calculate whether the crystal would hold so much, or would hold it in this form, so a real film may instead have other defects, clusters or a second phase.", "our tests": "We compared about 680 of our results with about 3 defects for each 100 sites, in PBEsol, with the dilute limit by another method and program, which they needn't match exactly. In hosts with ample carriers, about 530 defects with no spin gave a median of 0.99 times that limit, with four fifths between 0.78 and 1.22 times, and all between 0.3 and 2.5. Another 70 weak scatterers, whose limit is under 5 µΩ·cm, gave 0.8 to 2.3 times, and 34 that were run with spin 0.2 to 1.9. In semimetals and other hosts with few carriers, 46 gave 0.1 to 3.3 times. That leaves out the cases that we call unresolved and ten whose guests lay in another place, and no larger amount was compared. The functionals share these errors, so their spread is no bound on them.", "lab check": "This method narrowly passed its lab check on crystals. r²SCAN (or PBEsol, for three with moments) was off by a factor of 1.32 on average, where our limit for passing is 1.35, against the measured residual resistivities of 21 crystals with 2 to 26% of vacancies or solutes. It gave 0.6 to 1.3 times the measured value, but 3.5 times for one nitride whose perfect crystal is unstable. It put in the right order all ten pairs that differ only in amount, and whose measured values differ by over 20%. None had interstitials or exchanged atoms, and none was of NiAl, TiN, Ru, Mo, Rh or Ir.", "doubts": ["The perfect crystal should give zero, but gives 1.4 µΩ·cm in r²SCAN, 1.1 µΩ·cm in PBEsol and 0.88 µΩ·cm in LDA, as the fit can take low transitions between a crystal's own bands for scattering. This value may be too high by about as much.", "Some of these results are doubtful; see the notes after them."], "the methods' range, as % of their mean": 20, "the first cell": {"vectors, Å": [[8.683, 0.002, -8.479], [5.79, 10.034, 5.652], [7.234, -7.523, 8.479]], "atoms, Å": [["C", 15.92, -5.85, 1.41], ["C", 14.47, -3.33, -1.4], ["C", 4.34, -0.84, 4.25], ["C", 10.12, -5.85, 7.07], ["C", 2.89, 1.68, 1.41], ["C", 11.57, 1.67, -4.24], ["C", 8.68, -3.34, 4.24], ["C", 8.68, -3.34, 7.07], ["C", 7.23, -0.84, 1.41], ["C", 7.23, -0.83, 4.24], ["C", 7.23, -0.84, 7.07], ["C", 13.02, -5.85, 4.24], ["C", 5.79, 1.68, -1.42], ["C", 5.79, 1.67, 1.41], ["C", 5.79, 1.67, 4.24], ["C", 14.47, 1.67, -1.41], ["C", 4.34, 4.18, 1.41], ["C", 4.34, 4.18, 4.23], ["C", 18.82, -0.83, 4.23], ["C", 11.58, -3.34, 4.23], ["C", 11.58, -3.34, 7.07], ["C", 10.13, -0.84, -1.41], ["C", 10.13, -0.84, 1.4], ["C", 10.13, -0.84, 4.23], ["C", 10.13, -0.84, 7.07], ["C", 10.13, -0.84, 9.9], ["C", 8.68, 1.67, -4.24], ["C", 8.68, 1.68, -1.42], ["C", 8.68, 1.67, 1.41], ["C", 8.68, 1.67, 4.24], ["C", 8.68, 1.67, 7.07], ["C", 17.37, 1.68, 1.42], ["C", 7.23, 4.18, 1.4], ["C", 7.23, 4.18, 4.24], ["C", 7.24, 4.18, 7.07], ["C", 13.02, -0.84, 9.89], ["C", 5.79, 6.69, 4.24], ["C", 14.47, 6.69, -1.41], ["C", 14.47, -3.34, 1.41], ["C", 14.47, -3.34, 4.23], ["C", 13.02, -0.84, 1.41], ["C", 13.02, -0.84, 4.23], ["C", 13.03, -0.84, 7.06], ["C", 11.58, 1.67, -1.42], ["C", 11.57, 1.67, 1.41], ["C", 11.58, 1.67, 4.24], ["C", 11.58, 1.67, 7.07], ["C", 11.58, 1.67, 9.9], ["C", 10.13, 4.19, -4.24], ["C", 10.13, 4.18, -1.42], ["C", 10.13, 4.18, 1.41], ["C", 10.13, 4.18, 4.24], ["C", 10.13, 4.18, 7.07], ["C", 10.13, 4.18, 9.9], ["C", 15.92, -0.84, 7.06], ["C", 8.69, 6.69, 1.41], ["C", 8.69, 6.69, 4.24], ["C", 8.68, 6.69, 7.07], ["C", 11.58, -3.34, -4.22], ["C", 7.23, 9.2, 4.24], ["C", 1.45, -0.83, 1.41], ["C", 15.92, -0.83, 1.41], ["C", 15.92, -0.84, 4.24], ["C", 14.47, 1.67, 1.41], ["C", 14.47, 1.67, 4.24], ["C", 14.47, 1.67, 7.07], ["C", 14.47, 1.68, 9.9], ["C", 13.02, 4.18, -1.41], ["C", 13.03, 4.18, 1.42], ["C", 13.03, 4.18, 4.24], ["C", 13.03, 4.18, 7.06], ["C", 13.03, 4.18, 9.9], ["C", 7.24, -5.85, 7.07], ["C", 11.58, 6.69, -1.42], ["C", 11.58, 6.69, 1.42], ["C", 11.58, 6.69, 4.24], ["C", 5.79, -3.34, 1.41], ["C", 5.78, -3.34, 4.25], ["C", 10.13, 9.2, 1.41], ["C", 4.34, -0.83, -1.41], ["C", 4.34, -0.83, 1.42], ["C", 17.37, 1.67, 4.24], ["C", 17.37, 1.68, 7.06], ["C", 15.92, 4.18, 1.42], ["C", 15.92, 4.19, 4.25], ["C", 15.92, 4.19, 7.06], ["C", 10.13, -5.85, 4.23], ["C", 14.47, 6.69, 1.42], ["C", 8.69, -3.34, 1.41], ["C", 13.03, 9.2, -1.42], ["C", 7.23, -0.84, -4.24], ["C", 7.24, -0.84, -1.41], ["C", 18.81, 4.18, 4.25], ["C", 13.02, -5.85, 1.41], ["C", 11.57, -3.34, -1.4], ["C", 10.13, -0.83, -4.23], ["N", 17.36, -3.34, 1.41], ["N", 11.58, -3.34, 1.41], ["N", 7.24, 4.18, -1.42], ["N", 13.03, -0.84, -1.41], ["N", 20.26, 1.67, 4.24], ["N", 8.68, -3.34, -1.41], ["W", 8.68, 0.0, -8.48], ["W", 5.79, -5.01, 5.65], ["W", 4.34, -2.51, 2.83], ["W", 10.13, -7.52, 5.65], ["W", 2.89, 0.0, 0.0], ["W", 2.89, 0.0, 2.83], ["W", 8.68, -5.01, 2.83], ["W", 8.68, -5.01, 5.65], ["W", 8.68, -5.02, 8.48], ["W", 7.23, -2.51, 0.0], ["W", 7.23, -2.51, 2.83], ["W", 7.23, -2.5, 5.65], ["W", 18.81, 2.51, 8.48], ["W", 5.79, 0.0, -2.83], ["W", 5.79, 0.0, 0.0], ["W", 5.79, 0.0, 2.83], ["W", 5.79, 0.0, 5.65], ["W", 4.34, 2.51, 0.0], ["W", 4.34, 2.51, 2.83], ["W", 11.58, 5.02, -5.65], ["W", 11.58, -5.01, 0.0], ["W", 11.58, -5.01, 2.83], ["W", 11.57, -5.01, 5.65], ["W", 10.13, -2.51, -2.83], ["W", 10.13, -2.5, 0.0], ["W", 10.13, -2.5, 2.83], ["W", 10.13, -2.5, 5.65], ["W", 10.13, -2.5, 8.48], ["W", 8.68, 0.0, -5.65], ["W", 8.68, 0.0, -2.83], ["W", 8.68, 0.0, 0.0], ["W", 8.68, 0.0, 2.83], ["W", 8.68, 0.0, 5.65], ["W", 8.68, 0.0, 8.48], ["W", 7.23, 2.51, -2.83], ["W", 7.23, 2.51, 0.0], ["W", 7.23, 2.51, 2.82], ["W", 7.23, 2.51, 5.65], ["W", 13.02, -2.51, 8.48], ["W", 5.79, 5.02, 2.82], ["W", 5.79, 5.02, 5.65], ["W", 14.47, -5.01, 0.0], ["W", 14.47, -5.01, 2.83], ["W", 13.02, -2.5, -2.83], ["W", 13.02, -2.51, 0.0], ["W", 13.02, -2.5, 2.83], ["W", 13.02, -2.5, 5.65], ["W", 11.57, 0.0, -2.83], ["W", 11.58, 0.0, 0.0], ["W", 11.58, 0.0, 2.82], ["W", 11.58, 0.0, 5.65], ["W", 11.58, 0.0, 8.48], ["W", 11.58, 0.0, 11.3], ["W", 10.13, 2.51, -5.65], ["W", 10.13, 2.51, -2.83], ["W", 10.13, 2.51, 0.0], ["W", 10.13, 2.51, 2.83], ["W", 10.13, 2.51, 5.65], ["W", 10.13, 2.51, 8.48], ["W", 15.92, -2.5, 5.65], ["W", 8.68, 5.02, 0.0], ["W", 8.68, 5.02, 2.82], ["W", 8.68, 5.02, 5.65], ["W", 8.68, 5.02, 8.48], ["W", 7.24, 7.52, 2.83], ["W", 7.24, 7.53, 5.65], ["W", 15.92, -2.5, 0.0], ["W", 15.91, -2.5, 2.83], ["W", 14.47, 0.0, 0.0], ["W", 14.47, 0.0, 2.83], ["W", 14.47, 0.0, 5.65], ["W", 14.47, 0.0, 8.48], ["W", 13.02, 2.51, -2.83], ["W", 13.02, 2.51, 0.0], ["W", 13.02, 2.51, 2.83], ["W", 13.02, 2.51, 5.65], ["W", 13.02, 2.51, 8.48], ["W", 13.03, 2.51, 11.3], ["W", 11.58, 5.02, -2.83], ["W", 11.58, 5.02, 0.0], ["W", 11.58, 5.02, 2.83], ["W", 11.58, 5.02, 5.65], ["W", 11.58, 5.02, 8.48], ["W", 10.13, 7.53, 0.0], ["W", 10.13, 7.53, 2.83], ["W", 10.13, 7.53, 5.65], ["W", 17.37, 0.0, 2.83], ["W", 17.37, 0.0, 5.65], ["W", 15.92, 2.51, 0.0], ["W", 15.92, 2.51, 2.83], ["W", 15.92, 2.51, 5.65], ["W", 15.92, 2.51, 8.48], ["W", 14.47, 5.02, 0.0], ["W", 14.47, 5.02, 2.82], ["W", 14.47, 5.02, 5.65], ["W", 13.03, 7.53, -2.82], ["W", 13.03, 7.53, 0.0], ["W", 13.02, 7.53, 2.82], ["W", 18.81, 2.51, 2.82], ["W", 18.81, 2.51, 5.66], ["W", 17.37, 5.02, 2.83], ["W", 15.92, 7.53, 0.0]]}, "notes_on_the_results": {"doubts": ["In r²SCAN the cells differ so much that the value is over 15% unsure.", "In r²SCAN, PBEsol and LDA a higher range of η moves the value by over 20%.", "In r²SCAN, PBEsol and LDA the cells have so few levels near the Fermi level that the extrapolation is doubtful."]}, "run_times": ["relaxations with the learned potential PET-MAD, and not DFT, 4 runs (204 atoms): 20 to 34 s each on 4 vCPUs (AMD EPYC, Intel Xeon).", "PBEsol relaxation, in VASP, 4 runs (204 atoms): 679 to 1,073 s each on 32 vCPUs (AMD EPYC, Intel Xeon).", "r²SCAN single point with optical matrix elements, in VASP, 6 runs (204 atoms): 993 to 1,609 s each on 32 vCPUs (AMD EPYC, Intel Xeon).", "PBEsol single point with optical matrix elements, in VASP, 6 runs (204 atoms): 882 to 1,366 s each on 32 vCPUs (AMD EPYC).", "LDA single point with optical matrix elements, in VASP, 6 runs (204 atoms): 816 to 1,115 s each on 32 vCPUs (AMD EPYC, Intel Xeon)."]}